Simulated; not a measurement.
{"formula": "AgTaO3", "space_group": "R3c", "property": "band gap under pressure", "method": {"name": "r²SCAN, from cells of slightly less and more volume with the shape and atoms relaxed, at 0 K", "program": "dft", "known_error": "In our tests of r²SCAN on nine mostly stiff crystals without moments, the gap's dE/d ln V was on average 1.0 eV from the measured one and its dE/dP 7 meV per GPa, though a soft crystal's error per GPa can be many times that."}, "notes": ["The slopes leave out spin–orbit coupling, which can change them.", "The remaining notes are on the crystal's structure and ground state.", "The crystal's structure is within 0.1 Å of space group R-3c.", "r²SCAN puts Cu's and Ag's filled d levels too high, so such a compound's gap is typically 0.8 to 1.5 eV too narrow, and can close."], "caution": "Some of these results are doubtful; see the notes after them.", "values": {"gap_slope_with_pressure_meV_per_GPa": null, "gap_slope_with_log_volume_eV": null, "least_direct_gap_slope_with_log_volume_eV": null, "hydrostatic_bulk_modulus_GPa": 185}, "structure": {"cell": {"a": 5.522, "c": 13.766}, "sites": [["Ag", "6a", 0, 0, 0], ["Ta", "6a", 0, 0, 0.2511], ["O", "18b", -0.0006, 0.4417, 0.4982]], "relaxed_in": "r²SCAN", "starting_structure": "a measured one from the Crystallography Open Database"}, "ground_state": {"method": "r²SCAN", "program": "dft", "energy_above_hull_meV_per_atom": 0, "band_gap_eV": 2.34, "band_gap_with_spin_orbit_eV": 2.28, "magnetic_order": "none"}, "notes_on_the_results": {"notes": ["With 2% less and more volume (steps of 0.02 in ln V), and the shape and atoms relaxed, the pressure changes by +4.05 and −3.36 GPa, which is a bulk modulus of 185 GPa. Each 1% of volume changes a by 0.34% and c by 0.31%.", "The r²SCAN gap changes by −49 meV when squeezed and by +165 meV when stretched. Those make no single slope. The squeezed side alone gives a dE/d ln V of 2.47 eV and the stretched side 8.26, and neither counts as a result.", "The least direct gap changes by −42 meV when squeezed and by +158 meV when stretched. Those make no single slope. The squeezed side alone gives a dE/d ln V of 2.10 eV and the stretched side 7.88, and neither counts as a result."]}, "run_times": {"this_property": ["r²SCAN relaxation in a fixed cell, 5 runs (10 atoms, 7×7×7 k-mesh): from 11 s (4 steps) to 16 s (5 steps) on 16 vCPUs (AMD EPYC), summing to 71 s.", "r²SCAN single point with band energies, 3 runs (10 atoms, bands at 42 k-points): from 12 s (108 k-points) to 13 s (4×4×4 k-mesh) on 4 vCPUs (AMD EPYC), summing to 37 s.", "Together these used 21 vCPU-minutes."]}}